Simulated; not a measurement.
{"formula": "GaPO4", "space_group": "P3_121", "property": "infrared spectrum", "method": {"name": "r²SCAN, from the harmonic vibrations at Γ and the Born charges", "program": "dft", "known_error": "In our tests of r²SCAN on 200 measured infrared and Raman lines of 41 crystals, half of the frequencies were within 1.6% and nine in ten within 7%, soft ones worst, but no intensity was compared with a measurement."}, "notes": ["By symmetry, the optical modes are 8A1, seen in Raman spectra alone; 9A2, seen in infrared spectra alone; and 17E, seen in both Raman and infrared spectra.", "Only a few kinds of bond are examined in naming a mode's motion, so it may also stretch others.", "The lines are at their harmonic, transverse frequencies. Stability away from Γ wasn't calculated. Intensities are areas, averaged over directions and for a mole of the formula as it's written. A relative one has the largest as 100, and is null where symmetry forbids the line. Brackets give the direction of the field that is absorbed. Only the main shares of the kinetic energy are given.", "The remaining notes are on the crystal's structure and ground state.", "The gap in r²SCAN is typically 20 to 30% too narrow, by our tests."], "caution": "Some of these results are doubtful; see the notes after them.", "values": {"infrared_active_lines": 26, "strongest_line_cm-1": 1043, "its_intensity_km_per_mol": 1210, "total_intensity_km_per_mol": 4214, "highest_polar_longitudinal_frequency_cm-1": 1193, "lines": [{"frequency_cm-1": 53, "symmetry": "A2 (∥ c)", "relative_intensity": 0, "raman_active": false, "kinetic_energy": "O 46%, Ga 39%, P 15%"}, {"frequency_cm-1": 97, "symmetry": "E (⊥ c)", "relative_intensity": 1, "raman_active": true, "kinetic_energy": "O 45%, Ga 35%, P 19%", "motion": "shifts PO₄ groups"}, {"frequency_cm-1": 116, "symmetry": "E (⊥ c)", "relative_intensity": 0, "raman_active": true, "kinetic_energy": "O 82%, Ga 17%", "motion": "turns PO₄ groups"}, {"frequency_cm-1": 128, "symmetry": "A2 (∥ c)", "relative_intensity": 0, "raman_active": false, "kinetic_energy": "O 81%, Ga 18%", "motion": "turns PO₄ groups"}, {"frequency_cm-1": 143, "symmetry": "E (⊥ c)", "relative_intensity": 0, "raman_active": true, "kinetic_energy": "O 65%, Ga 24%"}, {"frequency_cm-1": 144, "symmetry": "A1", "relative_intensity": null, "raman_active": true, "kinetic_energy": "O 67%, P 29%", "motion": "shifts PO₄ groups"}, {"frequency_cm-1": 184, "symmetry": "A1", "relative_intensity": null, "raman_active": true, "kinetic_energy": "Ga 82%, O 18%"}, {"frequency_cm-1": 185, "symmetry": "E (⊥ c)", "relative_intensity": 3, "raman_active": true, "kinetic_energy": "O 80%", "motion": "turns PO₄ groups"}, {"frequency_cm-1": 205, "symmetry": "A2 (∥ c)", "relative_intensity": 7, "raman_active": false, "kinetic_energy": "O 72%, Ga 24%"}, {"frequency_cm-1": 234, "symmetry": "E (⊥ c)", "relative_intensity": 6, "raman_active": true, "kinetic_energy": "Ga 68%, O 30%"}, {"frequency_cm-1": 293, "symmetry": "A1", "relative_intensity": null, "raman_active": true, "kinetic_energy": "O 96%"}, {"frequency_cm-1": 298, "symmetry": "E (⊥ c)", "relative_intensity": 0, "raman_active": true, "kinetic_energy": "O 82%, Ga 15%"}, {"frequency_cm-1": 362, "symmetry": "E (⊥ c)", "relative_intensity": 23, "raman_active": true, "kinetic_energy": "O 56%, Ga 31%"}, {"frequency_cm-1": 370, "symmetry": "A2 (∥ c)", "relative_intensity": 2, "raman_active": false, "kinetic_energy": "O 51%, Ga 33%, P 16%"}, {"frequency_cm-1": 401, "symmetry": "E (⊥ c)", "relative_intensity": 2, "raman_active": true, "kinetic_energy": "O 77%, P 19%"}, {"frequency_cm-1": 420, "symmetry": "A2 (∥ c)", "relative_intensity": 9, "raman_active": false, "kinetic_energy": "O 64%, Ga 25%"}, {"frequency_cm-1": 425, "symmetry": "A1", "relative_intensity": null, "raman_active": true, "kinetic_energy": "O 94%", "motion": "bends PO₄ groups"}, {"frequency_cm-1": 452, "symmetry": "E (⊥ c)", "relative_intensity": 4, "raman_active": true, "kinetic_energy": "O 82%", "motion": "bends PO₄ groups"}, {"frequency_cm-1": 455, "symmetry": "A1", "relative_intensity": null, "raman_active": true, "kinetic_energy": "O 94%", "motion": "bends PO₄ groups"}, {"frequency_cm-1": 468, "symmetry": "E (⊥ c)", "relative_intensity": 0, "raman_active": true, "kinetic_energy": "O 75%, Ga 22%"}, {"frequency_cm-1": 598, "symmetry": "E (⊥ c)", "relative_intensity": 3, "raman_active": true, "kinetic_energy": "O 59%, P 34%", "motion": "bends PO₄ groups"}, {"frequency_cm-1": 600, "symmetry": "A2 (∥ c)", "relative_intensity": 11, "raman_active": false, "kinetic_energy": "O 57%, P 33%", "motion": "bends PO₄ groups"}, {"frequency_cm-1": 648, "symmetry": "A2 (∥ c)", "relative_intensity": 4, "raman_active": false, "kinetic_energy": "O 61%, P 31%", "motion": "bends PO₄ groups"}, {"frequency_cm-1": 656, "symmetry": "A1", "relative_intensity": null, "raman_active": true, "kinetic_energy": "O 63%, P 29%", "motion": "bends PO₄ groups"}, {"frequency_cm-1": 658, "symmetry": "E (⊥ c)", "relative_intensity": 8, "raman_active": true, "kinetic_energy": "O 71%, P 24%", "motion": "bends PO₄ groups"}, {"frequency_cm-1": 670, "symmetry": "E (⊥ c)", "relative_intensity": 3, "raman_active": true, "kinetic_energy": "O 64%, P 26%", "motion": "bends PO₄ groups"}, {"frequency_cm-1": 1040, "symmetry": "A2 (∥ c)", "relative_intensity": 0, "raman_active": false, "kinetic_energy": "O 64%, P 36%", "motion": "stretches P–O antisymmetrically"}, {"frequency_cm-1": 1043, "symmetry": "E (⊥ c)", "relative_intensity": 100, "raman_active": true, "kinetic_energy": "O 73%, P 27%", "motion": "stretches P–O antisymmetrically"}, {"frequency_cm-1": 1053, "symmetry": "A1", "relative_intensity": null, "raman_active": true, "kinetic_energy": "O 70%, P 30%", "motion": "stretches P–O antisymmetrically"}, {"frequency_cm-1": 1053, "symmetry": "E (⊥ c)", "relative_intensity": 0, "raman_active": true, "kinetic_energy": "O 78%, P 22%", "motion": "stretches P–O"}, {"frequency_cm-1": 1057, "symmetry": "A1", "relative_intensity": null, "raman_active": true, "kinetic_energy": "O 98%", "motion": "stretches P–O symmetrically"}, {"frequency_cm-1": 1063, "symmetry": "A2 (∥ c)", "relative_intensity": 90, "raman_active": false, "kinetic_energy": "O 65%, P 34%", "motion": "stretches P–O antisymmetrically"}, {"frequency_cm-1": 1064, "symmetry": "E (⊥ c)", "relative_intensity": 70, "raman_active": true, "kinetic_energy": "O 78%, P 21%", "motion": "stretches P–O"}, {"frequency_cm-1": 1187, "symmetry": "E (⊥ c)", "relative_intensity": 0, "raman_active": true, "kinetic_energy": "O 64%, P 36%", "motion": "stretches P–O antisymmetrically"}]}, "structure": {"cell": {"a": 4.904, "c": 11.082}, "sites": [["Ga", "3a", 0.4561, 0, "1/3"], ["P", "3b", 0.4559, 0, "5/6"], ["O", "6c", 0.0886, 0.6808, 0.2746], ["O", "6c", 0.1343, 0.7259, 0.7951]], "relaxed_in": "r²SCAN", "starting_structure": "a measured one from the Crystallography Open Database"}, "ground_state": {"method": "r²SCAN", "program": "dft", "energy_above_hull_meV_per_atom": 0, "magnetic_order": "none"}, "notes_on_the_results": {"notes": ["The second strongest line, at 1063 cm⁻¹, is 90% as strong as the strongest, so a small error could make them change places.", "The Born charges, as means over directions and each element's atoms, are 3.00 for Ga, 3.66 for P and −1.67 for O. A line's dipole needn't follow from the mean Born charges, since their principal values run from −2.86 to −0.98 for O."]}, "run_times": {"this_property": ["r²SCAN DFPT Γ-point phonons, permittivity and Born charges with their ground state (18 atoms, 50 k-points, further k-points of its own for the field's response): 2.3 min on 4 vCPUs (Intel Xeon Platinum 8259CL)."]}}